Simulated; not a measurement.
{"formula": "Cs2BeBr4", "space_group": "P2_1/m", "property": "electric field gradients and quadrupole couplings", "method": {"name": "r²SCAN+rVV10", "program": "dft", "known_error": "In our tests on 74 crystals, 83 quadrupole couplings of various elements lay typically 10% from the measured ones, and within 25% four times in five, though small ones can be far off."}, "notes": ["The gradients are for atoms at rest. Vzz is the tensor's principal value of largest size. A coupling is the size of eQVzz/h, for the isotope's tabulated quadrupole moment Q (Stone, IAEA, INDC(NDS)-0833, 2021). A site's number counts its element's sites in the structure's order.", "The remaining notes are on the crystal's structure and ground state.", "The gap of a halide in r²SCAN+rVV10 is typically 25 to 35% too narrow, by our tests."], "caution": "Some of these results are doubtful; see the notes after them.", "structure": {"cell": {"a": 7.029, "b": 7.319, "c": 9.74, "beta": 98.59}, "sites": [["Cs", "2e", 0.1966, 0.25, 0.379], ["Cs", "2e", 0.6891, 0.25, 0.9718], ["Be", "2e", 0.1868, 0.25, 0.7694], ["Br", "2e", 0.1917, 0.25, 0.0004], ["Br", "2e", 0.8924, 0.25, 0.6603], ["Br", "4f", 0.3362, 0.0058, 0.7121]], "relaxed_in": "r²SCAN+rVV10", "starting_structure": "a calculated one from the Alexandria database"}, "values": {"sites": {"Cs1": {"Vzz_1e21_V_per_m2": 3.49, "asymmetry": 0.51, "isotope": "133Cs", "quadrupole_coupling_size_MHz": 0.289, "highest_NQR_line_MHz": 0.06}, "Cs2": {"Vzz_1e21_V_per_m2": 3.62, "asymmetry": 0.99, "isotope": "133Cs", "quadrupole_coupling_size_MHz": 0.3, "highest_NQR_line_MHz": 0.057}, "Be": {"Vzz_1e21_V_per_m2": 0.12, "asymmetry": 0.28, "isotope": "9Be", "quadrupole_coupling_size_MHz": 0.154, "highest_NQR_line_MHz": 0.078}, "Br1": {"Vzz_1e21_V_per_m2": 18.4, "asymmetry": 0.08, "Vzz_axis": "along c (towards a neighbouring Be)", "isotope": "79Br", "quadrupole_coupling_size_MHz": 137, "highest_NQR_line_MHz": 68.7}, "Br2": {"Vzz_1e21_V_per_m2": 18.0, "asymmetry": 0.02, "Vzz_axis": "towards a neighbouring Be", "isotope": "79Br", "quadrupole_coupling_size_MHz": 134, "highest_NQR_line_MHz": 67.1}, "Br3": {"Vzz_1e21_V_per_m2": 18.5, "asymmetry": 0.1, "Vzz_axis": "towards a neighbouring Be", "isotope": "79Br", "quadrupole_coupling_size_MHz": 138, "highest_NQR_line_MHz": 69.3}}}, "ground_state": {"method": "r²SCAN+rVV10", "program": "dft", "energy_above_hull_meV_per_atom": 16, "magnetic_order": "none"}, "notes_on_the_results": {"notes": ["By Löwdin's projections, Br1's p orbital along the axis of Vzz holds 1.65 electrons, and the two across it 1.83 each on average; Br2's p orbital along the axis of Vzz holds 1.65 electrons, and the two across it 1.83 each on average; Br3's p orbital along the axis of Vzz holds 1.65 electrons, and the two across it 1.84 each on average. These counts move charge from anions to cations, so they compare only between sites with like neighbours, and to about 0.03 electron. In our tests an imbalance of under 0.2 electron followed the gradient poorly.", "Where the asymmetry is near 1, Vzz's sign and axis say little.", "The remaining notes are on the crystal's structure and ground state.", "The crystal lies 16 meV per atom above another structure of this formula, one built by analogy with a form of Cs₂ZnBr₄, in space group Pnma."]}, "run_times": {"this_property": ["r²SCAN+rVV10 single point with electric field gradients (14 atoms, 90 k-points): 14 s on 16 vCPUs (Intel Xeon).", "r²SCAN+rVV10 single point (14 atoms, 90 k-points): 15 s on 16 vCPUs (Intel Xeon).", "Together these used 7.7 vCPU-minutes."]}}